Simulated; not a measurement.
{"formula": "P", "space_group": "Pm", "property": "one free layer's structure and bands, and the energy to peel it off the crystal", "method": {"name": "r²SCAN+rVV10, with HSE06 for the gap that is marked so", "program": "dft", "known_error": "In our tests its exfoliation energies lay within the wide scatter of measurements for three crystals and 35% under the one measurement for a fourth, the gaps of 11 monolayers were on average a fifth narrower than tunnelling spectra give on a substrate (which itself narrows them), and the ionisation energies of three dichalcogenides were within 0.15 eV of the usual values on a substrate, so that with the narrow gaps their affinities came out 0.4 to 0.6 eV too large, while wide-gap BN's ionisation energy was 1.5 eV too small. Those tests were all without HSE06."}, "notes": ["Here k is in the reciprocal vectors of the layer's cell.", "The layer's values leave out spin–orbit coupling.", "The layer was relaxed with about 14 Å of vacuum between its images, keeping its symmetry, and wasn't tested for distortions or unstable vibrations. Its cell is converged to about 0.3% by its stress, with any steps made between relaxations in fixed cells.", "The space group and the ground state are the bulk crystal's, as are the sizes of the errors in the later notes, though their warnings about the method hold for the layer too.", "The remaining notes are on the crystal's structure and ground state.", "The gap in r²SCAN+rVV10 is typically 20 to 30% too narrow, by our tests."], "caution": "Some of these results are doubtful; see the notes after them.", "values": {"exfoliation_energy_meV_per_Å2": 8.0, "exfoliation_energy_meV_per_atom": 27, "exfoliation_energy_from_a_better_stacking_meV_per_Å2": 16.5, "layer_band_gap_eV": 1.35, "layer_gap_is_direct": false, "layer_least_direct_gap_eV": 1.7, "layer_valence_top_at": "Γ", "layer_conduction_bottom_at": "a point near k = (0.45, −0.43)", "layer_band_gap_hse06_eV": 1.82, "layer_ionisation_energy_eV": 5.26, "layer_electron_affinity_eV": 3.91, "layer_magnetic_order": "none", "layer_thickness_between_outermost_nuclei_Å": 3.45, "layer_strain_when_freed_percent": {"least": 0.1, "greatest": 0.3}, "layer_spacing_in_the_crystal_Å": 7.29, "shortest_contact_between_layers_Å": 3.84}, "structure": {"free_layer": {"layer_group_in_its_standard_setting": "p11m", "cell": {"a": 5.594, "b": 6.271, "gamma": 104.2}, "columns": ["element", "x", "y", "height_Å"], "atoms": [["P", 0.532, 0.5669, -1.724], ["P", 0.9311, 0.2053, -1.711], ["P", 0.1398, 0.538, -1.141], ["P", 0.5557, 0.2339, -1.124], ["P", 0.0009, 0.9991, 0.0], ["P", 0.6156, 0.7904, 0.0], ["P", 0.5557, 0.2339, 1.124], ["P", 0.1398, 0.538, 1.141], ["P", 0.9311, 0.2053, 1.711], ["P", 0.532, 0.5669, 1.724]], "relaxed_in": "r²SCAN+rVV10"}, "bulk_crystal": {"cell": {"a": 5.585, "b": 7.289, "c": 6.255, "beta": 104.17}, "sites": [["P", "1a", 0, 0, 0], ["P", "1a", 0.3861, 0, 0.208], ["P", "2c", 0.0705, 0.2347, 0.7938], ["P", "2c", 0.4468, 0.1546, 0.7661], ["P", "2c", 0.4698, 0.2365, 0.4317], ["P", "2c", 0.8625, 0.1571, 0.4599]], "relaxed_in": "r²SCAN+rVV10", "starting_structure": "a calculated one from the Alexandria database"}}, "ground_state": {"method": "r²SCAN+rVV10", "program": "dft", "energy_above_hull_meV_per_atom": 98, "magnetic_order": "none"}, "notes_on_the_results": {"notes": ["By an estimate from runs of rigid layers, the crystal would gain 8.5 meV/Å² by sliding its layers to another stacking.", "Where the edges lie is less sure than the gap, since other valleys may come close.", "In HSE06, by the DFT code, at the same positions and without spin–orbit coupling, the layer's gap is 1.82 eV, indirect by 0.38 eV. The crystal's gap in HSE06 is 1.69 eV.", "The shortest contact between the crystal's layers is P–P, which may be partly a chemical bond, unlike those in the van der Waals crystals of our tests.", "The remaining notes are on the crystal's structure and ground state.", "The crystal lies 98 meV per atom above another structure of this formula, in space group P2/c."]}, "run_times": {"this_property": ["r²SCAN+rVV10 single point, 47 runs (10 atoms): from 7 s to 13 s (both of those: 4×4×4 k-mesh) on 4 vCPUs (AMD EPYC), summing to 7.9 min.", "r²SCAN+rVV10 relaxation in a fixed cell, 5 runs (10 atoms, 16 k-points, cell with vacuum): from 7 s (5 steps) to 12 s (6 steps) on 16 vCPUs (AMD EPYC), summing to 46 s.", "r²SCAN+rVV10 single point with band energies, 3 runs (10 atoms, 16 k-points, cell with vacuum): from 9 s (bands at 20 k-points) to 12 s (bands at 54 k-points) on 16 vCPUs (AMD EPYC), summing to 33 s.", "HSE06 single point with band energies (10 atoms, 24 k-points, bands at 7 k-points): 20 s on 32 vCPUs (AMD EPYC).", "HSE06 single point with band energies (10 atoms, 60 k-points, bands at 6 k-points): 17 s on 16 vCPUs (AMD EPYC).", "Together these used 68 vCPU-minutes."]}}